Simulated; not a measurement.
{"formula": "TiO2", "space_group": "I4_1/amd", "property": "point defect", "of": {"defect": "Fe on Ti's site"}, "method": {"name": "r²SCAN supercell at one k-point, searched from several starting structures in PBEsol, corrected for its size, and set against HSE06's band edges", "program": "VASP 6.6.1, with our DFT code for the band edges and the permittivity, and pydefect 0.10.1 for the correction", "known_error": "Twenty-nine levels of Ti to Cu, nearly all in tetrahedral semiconductors, were 0.2 eV from measured ones on average, but both in gaps of over 3.5 eV were 0.8 too high; formation energies were 0.5 eV off for Schottky and Frenkel pairs, nearly all in halides, and a like calculation of neutral oxygen vacancies was 0.8 eV off. This method failed a later check on 3d metals on a host atom's site, though it would have passed without the cases in Ge. It missed 8 of 35 measured levels, and we allowed at most a fifth. With each missed one put at a band edge, it was off by 19% of the gap on average, and a guess of mid-gap by 23%. That leaves out 10 more, which it hadn't been run for. Of the 19 in hosts other than Ge it missed 1, and was off by 10%, against that guess's 24%."}, "notes": ["Charges from +2 to −4 were calculated, in a supercell of 72 atoms whose images lie 9.6 Å apart. There, at one mean-value k-point, away from Γ, VASP relaxed 37 defect structures with PBEsol, and then, with r²SCAN, the best at each charge that the defect held. A relaxation stops, often at its first step in the second functional, once it is predicted to gain under 4 meV more in the first or 8 meV in the second, and that gain is counted. One that runs out of steps may have up to 50 meV left. The size correction (after Kumagai and Oba) uses a static permittivity of 27 to 57 by axis.", "The remaining notes are on the crystal's structure and ground state.", "The gap in r²SCAN is typically 20 to 30% too narrow, by our tests."], "caution": "Some of these results are doubtful; see the notes after them.", "values": {"host_band_gap_eV": 3.64, "stable_charges": [1, 0, -1, -2], "further_charges_may_be_stable": true, "transition_levels": [{"charges": "+1/0", "above_valence_band_eV": 1.48, "below_conduction_band_eV": 2.16}, {"charges": "0/-1", "above_valence_band_eV": 1.54, "below_conduction_band_eV": 2.1}, {"charges": "-1/-2", "above_valence_band_eV": 3.38, "below_conduction_band_eV": 0.25}], "formation_energy_with_fermi_level_at_valence_band_top_eV": {"+1": -0.15, "0": 1.33, "-1": 2.87, "-2": 6.25}, "formation_energy_with_fermi_level_in_mid_gap_eV": 1.05, "growth_for_these_energies": {"favours_the_defect": "most", "chemical_potentials_from_elements_at_0_K_eV": {"Fe": -2.57, "Ti": -7.78}, "in_equilibrium_with": ["O₂ gas at 1000 K and 1 bar", "solid Fe₂O₃ from the Materials Project"]}, "unpaired_electrons": {"+1": 3, "0": 4, "-1": 5, "-2": 4}, "capture_of_a_carrier": {"charge_before": 0, "captures": "electron", "zero_phonon_line_eV": 2.1, "relaxation_energy_eV": 1.07, "mean_phonon_energy_meV": 74, "huang_rhys_factor": 14.5, "classical_barrier_to_nonradiative_capture_eV": 0.24, "emission_peak_if_radiative_eV": 1.02, "emission_width_at_300_K_eV": 0.7}}, "structure": {"origin_choice": 2, "cell": {"a": 3.778, "c": 9.583}, "sites": [["Ti", "4a", 0, 0.75, 0.125], ["O", "8e", 0, 0.25, 0.0823]], "relaxed_in": "r²SCAN", "starting_structure": "a measured one from the Crystallography Open Database"}, "ground_state": {"method": "r²SCAN", "program": "our DFT code", "energy_above_hull_meV_per_atom": 0, "magnetic_order": "none"}, "notes_on_the_results": {"notes": ["Aligned by the mean electrostatic potential, HSE06's valence-band top lies 0.63 eV below r²SCAN's, and its conduction-band bottom 0.49 eV above r²SCAN's, whose gap is 2.51 eV with the supercell's settings. Unless it is said below, a deep level stays put while those edges move, so its depth changes by that edge's shift.", "With r²SCAN, VASP also ran the states that are stable or nearly so in a larger supercell, of 144 atoms whose images lie 12.2 Å apart, but at a charge of −2, a carrier that was held in the first cell didn't stay localised there. So they all keep the first cell's energies, of which that state's is less sure than usual.", "At a charge of −2, with four unpaired electrons and 83% of the atoms' spin on one Fe, it has 6 O at 1.97 to 2.08 Å, where Ti had 6 O at 1.93 to 1.99 Å. At a charge of −1, with five unpaired electrons and 84% of the atoms' spin on one Fe, it has 6 O at 1.95 to 2.06 Å, where Ti had 6 O at 1.93 to 1.99 Å. At a charge of 0, with four unpaired electrons and 86% of the atoms' spin on one Fe, it has 6 O at 1.83 to 1.96 Å, where Ti had 6 O at 1.93 to 1.99 Å. At a charge of +1, with three unpaired electrons and 86% of the atoms' spin on one Fe, it has 6 O at 1.86 Å, where Ti had 6 O at 1.93 to 1.99 Å.", "At a charge of 0 the defect can capture an electron from the conduction-band bottom, which frees 2.10 eV. The atoms then move, by 1.9 amu^½ Å in mass-weighted distance, and give 1.07 eV to phonons, so the emission peaks at 1.02 eV. Of that relaxation, 0.30 eV is the correction for the cell's size, mostly for the ions' polarisation beyond it. The motion and its forces are only those within the cell. By the forces that set off that motion, the phonons' mean energy is 74 meV, and so the Huang–Rhys factor is 14. That makes the band 0.66 eV wide at half its height in the cold, and 0.70 eV at 300 K. The two states' parabolas cross 0.24 eV up, which is the classical barrier to capture without light. Any error in HSE06's gap passes into these energies. Stiff modes rule the phonons' mean energy, so the Huang–Rhys factor is a lower bound. This isn't the light of a transition within Fe's own d or f shells, which wasn't calculated. In our tests in GaN, this method's emission peaks were 0.15 to 0.9 eV too low.", "Where Fe has a partly filled d or f shell, its levels are less sure, since r²SCAN misplaces such a shell. That near the conduction-band bottom, and at so high a charge, (−1/−2) may not lie in the gap at all, given the error of the correction for the cell's size.", "These further numbers aren't settled. A state at a charge of +2 isn't counted, since a carrier is too loosely held for this method to be trusted on its energy. If it is counted, then by r²SCAN's own states, at +2, +1, 0, −1 and −2, (+2/+1) lies 0.06 eV above the valence-band top. A carrier in a wide orbital is counted from its band edge there, and moves with it from r²SCAN to HSE06. The energy of so spread a hole depends on the cell. At its one k-point, the perfect crystal's highest filled level lies 0.10 eV below the valence-band top.", "O₂ is taken as no richer than at 1000 K and 1 bar, and all else is at 0 K. With the Fermi level less than 0.15 eV above the valence-band top, or less than 0.77 eV below the conduction-band bottom, its energy is below zero, so it would form until it had pushed the Fermi level back.", "The level (−1/−2) lies inside r²SCAN's own conduction band, and would leave the gap if it moved with that edge to HSE06's. The charge 0 is stable by only 0.03 eV, which is within this method's error, so it may not be stable at all. Only the nearest neighbours are listed, so longer bonds may be left out. In such a compound of Ti, HSE06's gap may be too wide as well as too narrow, and the levels' depths err with it. The edges' error also passes into the formation energies of charged states, and of those with a shallow or localised carrier.", "The functionals r²SCAN and HSE06 agree that this defect can turn positive (a donor level) or negative (an acceptor level), but not on its charges: in r²SCAN it is stable at a charge of +1, 0, −1 and −2; in HSE06 at +2, +1, 0, −1 and −2. A level counts here however deep it is, and needn't dope the crystal. In r²SCAN a state at a disputed charge isn't counted, so that difference may not be real. Further charges may be stable in r²SCAN. Of the levels that can be compared, (+1/0) differs most: r²SCAN and HSE06 put it 41% and 23% of the way up their gaps, and differ by 18% of the gap. These results aren't independent: the hybrid starts from r²SCAN's structures and spins and tries no other charge, and r²SCAN takes HSE06's band edges. The defect wasn't calculated in DD-RSH-CAM."]}, "run_times": {"this_property": ["Our DFT code, r²SCAN single point (6 atoms, 147 k-points): 3 s on 4 vCPUs (AMD EPYC).", "Our DFT code, HSE06 single point with band energies (6 atoms, 147 k-points, bands at 5 k-points): 23 s on 16 vCPUs (AMD EPYC).", "Our DFT code, r²SCAN single point with band energies (6 atoms, 243 k-points, bands at 4 k-points): 7 s on 4 vCPUs (AMD EPYC).", "Our DFT code, r²SCAN DFPT Γ-point phonons, permittivity and Born charges with their ground state (6 atoms, 200 k-points, further k-points of its own for the field's response): 23 s on 4 vCPUs (Intel Xeon).", "pydefect, finite-size charge corrections, 40 runs: 2 to 4 s each on 4 vCPUs (AMD EPYC), summing to 1.8 min.", "Its runs, timed or not, include those on the perfect crystal, and any on an element, but not those behind its hull of competing phases."]}}